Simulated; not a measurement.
{"formula": "Li8PbO6", "space_group": "R-3", "property": "point defect", "of": {"defect": "interstitial Li"}, "method": {"name": "r²SCAN supercell at one k-point, searched from several starting structures in PBEsol, corrected for its size, and set against HSE06's band edges", "program": "VASP 6.6.1, with our DFT code for the band edges and the permittivity, and pydefect 0.10.1 for the correction"}, "notes": ["Charges from +1 to −1 were calculated, in a supercell of 90 atoms whose images lie 9.9 Å apart. There, at one mean-value k-point, away from Γ, VASP relaxed seven defect structures with PBEsol, and then, with r²SCAN, the best at each charge that the defect held. A relaxation stops, often at its first step in the second functional, once it is predicted to gain under 4 meV more in the first or 8 meV in the second, and that gain is counted. One that runs out of steps may have up to 50 meV left. The size correction (after Kumagai and Oba) uses a static permittivity of 11.9 to 12.2 by axis.", "Only its likeliest places were calculated, so a lower one may have been missed. Only the nearest neighbours are listed, so longer bonds may be left out. In such a compound of Pb, HSE06's gap may be too wide as well as too narrow, and the levels' depths err with it. The edges' error also passes into the formation energies of charged states, and of those with a shallow or localised carrier.", "The remaining notes are on the crystal's structure and ground state.", "The gap in r²SCAN is typically 20 to 30% too narrow, by our tests."], "caution": "Some of these results are doubtful; see the notes after them.", "structure": {"cell": {"a": 5.521, "c": 15.626}, "sites": [["Li", "6c", 0, 0, 0.3491], ["Li", "18f", 0.0199, 0.3712, 0.8787], ["Pb", "3a", 0, 0, 0], ["O", "18f", 0.0083, 0.3559, 0.7507]], "relaxed_in": "r²SCAN", "starting_structure": "a measured one from the Crystallography Open Database"}, "values": {"host_band_gap_eV": 4.08, "stable_charges": [1, 0], "further_charges_may_be_stable": true, "transition_levels": [{"charges": "+1/0", "above_valence_band_eV": null, "below_conduction_band_eV": null}], "formation_energy_with_fermi_level_at_valence_band_top_eV": {"+1": -1.25, "0": null, "-1": 6.29}, "formation_energy_with_fermi_level_in_mid_gap_eV": 0.8, "growth_for_these_energies": {"favours_the_defect": "most", "chemical_potentials_from_elements_at_0_K_eV": {"Li": -2.27}, "in_equilibrium_with": ["solid Li₂O from the Materials Project", "solid PbO from the Materials Project"]}, "opposite_growth": {"chemical_potentials_from_elements_at_0_K_eV": {"Li": -2.45}, "in_equilibrium_with": ["O₂ gas at 1000 K and 1 bar", "solid Li₄PbO₄ from the Materials Project"], "adds_to_formation_energy_eV": 0.18}, "unpaired_electrons": {"+1": 0, "0": 1}}, "ground_state": {"method": "r²SCAN", "program": "our DFT code", "energy_above_hull_meV_per_atom": 0, "magnetic_order": "none"}, "notes_on_the_results": {"notes": ["Aligned by the mean electrostatic potential, HSE06's valence-band top lies 0.76 eV below r²SCAN's, and its conduction-band bottom 0.23 eV above r²SCAN's, whose gap is 3.10 eV with the supercell's settings. These values leave out spin–orbit coupling, which widens the ground state's gap by 0.02 eV. Unless it is said below, a deep level stays put while those edges move, so its depth changes by that edge's shift.", "It isn't known whether the defect can turn negative.", "At a charge of +1, it has 6 O at 2.10 to 2.18 Å and 8 Li at 2.15 to 2.51 Å. At a charge of 0 the defect has the localised electron. 29% of its orbital is on one Pb, with 60% in all on six O nearby. The Pb's 6 bonds to O, of 2.20 Å, lengthen by between 0.10 and 0.13 Å.", "At a charge of −1 it or the atoms near it can rearrange, but the best such structure that was found misses being stable by 0.47 eV where it comes nearest: it has 6 O at 2.10 to 2.19 Å and 6 Li at 2.14 to 2.19 Å.", "From its element at 0 K, whatever else that would form, it costs 2.27 eV less.", "The following capture's numbers are only for information, and aren't settled, since the energy of one of its two charges isn't. At a charge of 0 the defect can capture a hole from the valence-band top, which frees 2.99 eV. The atoms then move, by 1.6 amu^½ Å in mass-weighted distance, and give 1.18 eV to phonons, so the emission peaks at 1.81 eV. Of that relaxation, 0.40 eV is the correction for the cell's size, mostly for the ions' polarisation beyond it. The motion and its forces are only those within the cell. By the forces that set off that motion, the phonons' mean energy is 68 meV, and so the Huang–Rhys factor is 17. That makes the band 0.67 eV wide at half its height in the cold, and 0.72 eV at 300 K. The two states' parabolas cross 0.69 eV up, which is the classical barrier to capture without light. Any error in HSE06's gap passes into these energies.", "At a charge of 0 the electron is loosely trapped. In our tests such ones came out up to 1.1 eV deeper than in HSE06, so that charge's energy and levels aren't settled.", "These numbers aren't settled, and are only for information. With the Fermi level at the valence-band top, the formation energy came out at 1.74 eV at a charge of 0. A localised carrier's energy is from an orbital of the distorted cell without it, and moves with its band edge from r²SCAN to HSE06. Counted from the valence-band top, the runs put the level (+1/0) at 2.99 eV.", "O₂ is taken as no richer than at 1000 K and 1 bar, and all else is at 0 K. With the Fermi level less than 1.25 eV above the valence-band top its energy is below zero, so it would form until it had pushed the Fermi level back."], "on_the_method": {"known_error": "This sort of defect wasn't checked systematically, but donors' levels deeper than 0.1 eV were 0.4 eV from measured ones on average, and anion vacancies' 0.6 eV; formation energies were 0.5 eV off for Schottky and Frenkel pairs, nearly all in halides, and a like calculation of neutral oxygen vacancies was 0.8 eV off."}}, "run_times": {"this_property": ["Our DFT code, r²SCAN single point (15 atoms, 4×4×4 k-mesh): 6 s on 4 vCPUs (AMD EPYC).", "Our DFT code, HSE06 single point with band energies (15 atoms, 50 k-points, bands at 2 k-points): 29 s on 16 vCPUs (AMD EPYC).", "Our DFT code, r²SCAN single point with band energies (15 atoms, 196 k-points, bands at 4 k-points): 7 s on 4 vCPUs (AMD EPYC).", "Our DFT code, r²SCAN DFPT Γ-point phonons, permittivity and Born charges with their ground state (15 atoms, 4×4×4 k-mesh, further k-points of its own for the field's response): 15 s on 16 vCPUs (AMD EPYC).", "pydefect, finite-size charge corrections, 12 runs: 2 to 3 s each on 4 vCPUs (Intel Xeon), summing to 26 s.", "Its runs, timed or not, include those on the perfect crystal, and any on an element, but not those behind its hull of competing phases."]}}